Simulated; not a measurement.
{"formula": "Ca3Ce2ThN6", "space_group": "C2/m", "property": "relaxed structure and formation energy", "method": {"name": "r²SCAN", "program": "our DFT code", "known_error": "On compounds other than oxides and halides in our tests, it missed measured formation enthalpies by 0.06 eV per atom and volumes by 1.6% on average. Its competing phases and elements may have used any of our builds. Put on one zero, their energies agreed within 0.13 meV per atom in nine of ten, but about one magnetic run in fifty ended in another state."}, "notes": ["A learned potential took the relaxation's first steps, and DFT finished it. No distortion of lower symmetry was looked for, except any that an order of spins or orbitals brings, so the crystal may be unstable against one.", "The values with spin–orbit coupling rest on a further run, with no atom moved. All the others leave it out. In our tests on ThN and ThTe, the coupling raised the formation energy by 0.01 eV per atom in our DFT code, but by 0.06 and 0.03 in VASP.", "The hull is built from a list of measured and predicted phases of these elements, in the same method. Most of those were relaxed by a learned potential and then loosely by DFT, which in a few left the potential's cell as it was.", "In our tests the cohesive energies of Th to Cm missed by up to 1 eV per atom.", "A label such as Ca1 counts that element's sites, in the structure's order.", "The formation energy is relative to fcc Ca, fcc Ce, fcc Th and N₂ molecules.", "Our list of phases has no other structure of this formula, so none was compared.", "Thorium has no stable isotope, so this crystal is radioactive.", "The gap in r²SCAN is typically 20 to 30% too narrow, by our tests.", "With spin–orbit coupling a gap in r²SCAN is usually too narrow, so it needn't be nearer the real one than the gap without."], "structure": {"cell": {"a": 15.471, "b": 3.6, "c": 7.082, "beta": 101.87}, "sites": [["Ca", "2a", 0, 0, 0], ["Ca", "4i", 0.3307, 0, 0.667], ["Ce", "4i", 0.3326, 0, 0.1636], ["Th", "2c", 0, 0, 0.5], ["N", "4i", 0.1627, 0, 0.6023], ["N", "4i", 0.1742, 0, 0.068], ["N", "4i", 0.4929, 0, 0.2598]], "relaxed_in": "r²SCAN", "before_relaxation": {"source": "a calculated one from the Alexandria database", "space_group": "C2/m", "cell": {"a": 15.548, "b": 3.612, "c": 7.103, "beta": 101.84}, "sites": [["Ca", "2a", 0, 0, 0], ["Ca", "4i", 0.3308, 0, 0.667], ["Ce", "4i", 0.3325, 0, 0.1639], ["Th", "2c", 0, 0, 0.5], ["N", "4i", 0.1623, 0, 0.603], ["N", "4i", 0.1743, 0, 0.0669], ["N", "4i", 0.4931, 0, 0.2613]]}}, "values": {"formation_energy_eV_per_atom": -1.554, "energy_above_hull_meV_per_atom": 8, "cohesive_energy_eV_per_atom": 5.63, "band_gap_eV": 1.51, "gap_is_direct": false, "least_direct_gap_eV": 1.57, "density_g_per_cm3": 6.16, "volume_Å3_per_atom": 16.08, "magnetic_order": "none", "formation_energy_with_spin_orbit_eV_per_atom": -1.558, "band_gap_with_spin_orbit_eV": 1.25, "least_direct_gap_with_spin_orbit_eV": 1.37, "dimensions_of_bonding": 3, "is_polar": false, "nearest_neighbours_Å": {"Ce–N": 2.4, "Th–N": 2.46, "Ca–N": 2.55}, "neighbours": {"Ca1 and Ca2": "6 N at 2.55 to 2.67 Å [CaN₆ octahedron, angles 86 to 94°]", "Ce": "6 N at 2.40 to 2.44 Å, 6 Ca (3 at 3.51, 2 at 3.54 and 1 at 3.57 Å), 4 Ce (2 at 3.56 and 2 at 3.60 Å) and 2 Th at 3.62 Å [CeN₆ octahedron, angles 84 to 96°]", "Th": "6 N (4 at 2.46 and 2 at 2.47 Å), 6 Ca (2 at 3.54 and 4 at 3.57 Å), 2 Th at 3.60 Å and 4 Ce at 3.62 Å [ThN₆ octahedron, angles 84 to 96°]", "N1": "2 Ce at 2.44 Å, 1 Th at 2.47 Å and 3 Ca (1 at 2.55 and 2 at 2.64 Å)", "N2": "3 Ce (1 at 2.40 and 2 at 2.42 Å) and 3 Ca (2 at 2.61 and 1 at 2.64 Å)", "N3": "1 Ce at 2.43 Å, 2 Th at 2.46 Å and 3 Ca (2 at 2.59 and 1 at 2.67 Å)"}, "shortest_distances_of_other_pairs_Å": {"Ca–Ca": 3.56}, "lowest_mixture_of_other_formulas": [{"formula": "CaCeN2", "space_group": "R-3m", "share_of_atoms": 0.667, "formation_energy_eV_per_atom": -1.522, "structure_is_by_analogy": true}, {"formula": "CaThN2", "space_group": "I4_1/amd", "share_of_atoms": 0.333, "formation_energy_eV_per_atom": -1.642, "structure_is_from": "OQMD"}], "energy_above_that_mixture_meV_per_atom": 8}, "notes_on_the_results": {"notes": ["Through its 6 N, Ca1 shares edges with 6 Ca, 4 Ce and 2 Th, and corners with 2 Ce and 4 Th. Through its 6 N, Ca2 shares edges with 6 Ca, 4 Ce and 2 Th, and corners with 5 Ce and 1 Th. Through its 6 N, Ce shares edges with 6 Ca, 4 Ce and 2 Th, and corners with 6 Ca. Through its 6 N, Th shares edges with 6 Ca, 4 Ce and 2 Th, and corners with 6 Ca.", "No moments survive from a start with parallel spins.", "The band gap is indirect, from the zone-boundary point k = (0.5, 0.5, 0) to a point near k = (0.47, 0, 0.31). The least direct gap lies at the zone-boundary point k = (1, 0, 0). Here k is in the reciprocal axes of the conventional cell."]}, "run_times": {"relaxation_and_ground_state": ["The learned potential PET-MAD, first guess at the structure, which DFT may not use (12 atoms): 18 s on 4 vCPUs (Intel Xeon).", "Our DFT code, r²SCAN single point, 3 runs (12 atoms): from 11 s (36 k-points) to 33 s (240 k-points) on 4 vCPUs (Intel Xeon), summing to 58 s.", "Our DFT code, r²SCAN relaxation (12 atoms, 60 k-points, 5 steps): 6 s on 16 vCPUs (AMD EPYC).", "Our DFT code, r²SCAN single point with band energies (12 atoms, 60 k-points, bands at 103 k-points): 7 s on 16 vCPUs (AMD EPYC).", "Our DFT code, r²SCAN single point with band energies (12 atoms, 60 k-points, bands at 23 k-points): 18 s on 4 vCPUs (Intel Xeon).", "Our DFT code, r²SCAN+SOC single point with band energies, 2 runs (12 atoms, 36 k-points): 8 s (bands at 10 k-points) and 19 s (with a search for the band edges over many further k-points) on 16 vCPUs.", "Together these used 17 vCPU-minutes."]}}